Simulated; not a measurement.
{"formula": "VBe2", "space_group": "P6_3/mmc", "property": "altermagnetism and spin splitting", "method": {"name": "r²SCAN", "program": "dft", "known_error": "Its classing of a given order agreed with a second analysis for all 137 antiferromagnets in our tests, and r²SCAN overstated the largest splitting by 40% in the one metal that we set against photoemission (Yang et al., arXiv:2405.12575)."}, "notes": ["In the calculated order, spins are opposed in all of the V–V pairs at 2.62 Å and in none at 2.68 Å. The real crystal's pattern can be another.", "A mean splitting is over a k-mesh with points where symmetry allows no splitting, which in our tests made it typically 5% too low, and can hide most of a small one."], "caution": "The crystal's structure or ground state is in some doubt; see the notes after the results.", "structure": {"cell": {"a": 4.347, "c": 7.099}, "sites": [["V", "4f", "1/3", "2/3", 0.0654], ["Be", "2a", 0, 0, 0], ["Be", "6h", 0.8297, 0.6594, 0.25]], "relaxed_in": "r²SCAN", "starting_structure": "a calculated one from the Materials Project"}, "values": {"is_altermagnet": true, "largest_spin_moment_within_a_sphere_μB": 0.71, "wave_type": "g", "mean_splitting_in_the_top_1_eV_of_filled_states_eV": 0.025, "mean_splitting_in_the_bottom_1_eV_of_empty_states_eV": 0.049, "largest_splitting_in_those_filled_states_eV": 0.269, "largest_spin_polarisation_of_a_current_percent": 0, "is_clearly_below_other_sorts_of_order": false, "best_other_order_less_best_altermagnet_meV_per_magnetic_atom": -5.6}, "ground_state": {"method": "r²SCAN", "program": "dft", "energy_above_hull_meV_per_atom": 0, "magnetic_order": "antiferromagnetic", "kind_of_order_is_decided_in_this_method": false}, "notes_on_the_results": {"notes": ["It is an altermagnet, of g-wave type. No translation or inversion takes one spin's atoms to the other's, but a sixfold screw rotation does. So the two spins' bands are split, with a sign that changes across four surfaces through Γ. Of the orders that were searched, the best that isn't an altermagnet lies within 4 meV per V of it, which is too close to rank. That compares the best order of each sort on the structure and k-points of the search's rougher runs, and so leaves out what each gains by relaxing. An order that alternates from cell to cell is no altermagnet. For each of the 3 distinct ways to double the cell, the one that is most like this order was also run, with no atom moved from this order's own relaxed structure. The lowest of those, which alternates across the (101) planes, lies 5.6 meV per V lower. The energy that is given for the best other order counts the lowest of the doubled cells too.", "The splittings leave out spin–orbit coupling, and are between each band and the same band of the other spin at its k-point. The largest splitting found in the top 1 eV of the filled states is 0.27 eV, between −0.29 and −0.02 eV from the Fermi level, at a point near k = (0.33, 0.13, 0.4). Bands are paired in order of energy, which understates a splitting where they cross. By its symmetry, a current is unpolarised in every direction. Here k is in the reciprocal axes of the conventional cell.", "The remaining notes are on the crystal's structure and ground state.", "The magnetic order is undecided, since the lowest states are too close to rank with confidence. DFT often gives a metal weak moments that the real one lacks, so this one's may not be real."]}, "run_times": {"this_property": ["r²SCAN single point, 4 runs (spin-polarised): from 9 s (12 atoms, 600 k-points) to 20 s (24 atoms, 300 k-points) on 16 vCPUs (AMD EPYC), summing to 61 s."]}}